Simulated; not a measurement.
{"material": "amorphous Zn₄₉Ga₃₂Sn₁₉ oxide", "family": "amorphous oxide semiconductors", "design": {"base": "Zn", "second": "Ga", "second_percent": 32, "third": "Sn", "third_percent": 19, "fourth": null, "fourth_percent": 0}, "nominal_atomic_percent": {"Ga": 13.62, "O": 57.45, "Sn": 8.09, "Zn": 20.85}, "method": "One cell of this glass, which learned potentials quenched from the melt and DFT then relaxed. One cell's values scatter about the glass's. Springs kept the hot anions from pairing. So fast a quench leaves more disorder than a real glass has, and the composition may really crystallise or unmix. VASP then calculated the cells in r²SCAN+rVV10 at one k-point, without spin. A cell counts as relaxed if no force is over 0.15 eV/Å. A learned potential proposes how the ions follow a strain or a field, and directions in which it slides are pinned. That can leave one cell's modulus a fifth too high. The moduli are Voigt's averages, an upper bound. Neighbours are counted within 1.32 times the cation's usual distance to its three nearest anions, and their means are over the cations. The mean bond length averages each kind of bond's median. The formation energy is from the elements' crystals and molecules, whose runs had their own cutoff and k-meshes, with no correction. The electrons' responses are plain r²SCAN's. ε∞ is from our DFT code, by perturbation theory on a 3×3×3 mesh, with the cells as VASP had relaxed them. The ions' part of κ is VASP's, with Born charges from a finite field at one k-point. The spectrum is VASP's, of independent electrons on a 3×3×3 mesh, with the empty bands raised by HSE06's shift. Tauc's line is fitted where α is 30,000 to 200,000 per cm, and no gap is given where it ends well below the cells' lowest transitions. The index is at 633 nm, from our DFT code's ε∞, with that spectrum's dispersion.", "check_against_measurements": {"summary": "Against measurements on dense films and bulk glasses of oxides and oxynitrides, this method's mean error, and its root-mean-square error in a change, were: density 1% low and 5% (45 cases); Young's modulus 18% low and 21% (29 cases); index 1% high and 3% (34 cases); dielectric constant κ 3% low and 37% (76 cases); Tauc gap 13% low and 23% (31 cases, and 1 with no value). Over amorphous materials of all sorts, they were 1% high and 2% for 50 bond lengths, and 1% high and 13% for 53 coordination numbers. No formation energy or thermal conductivity was compared. Those cases had ε∞ from VASP's finite field at one k-point, so the index and κ with our DFT code's ε∞ haven't been compared with measurements.", "properties": {"density": {"bar": "met", "least_change_taken_as_resolved": "12%"}, "Young's modulus": {"bar": "missed, with an error in a change of 21% (23% among films), against a bar of 11% and 64% for predicting no change", "least_change_taken_as_resolved": "26%"}, "refractive index": {"bar": "missed, with an error in a change of 4.1% among films, against a bar of 3.5% and 19% for predicting no change", "least_change_taken_as_resolved": "7%"}, "dielectric constant κ": {"bar": "missed, with an error in a change of 37% (45% among films), against a bar of 15% and 90% for predicting no change", "least_change_taken_as_resolved": "57%"}, "mean bond length": {"bar": "missed, with an error in a change of 2.7% among films, against a bar of 2% and 22% for predicting no change", "least_change_taken_as_resolved": "4%"}, "mean coordination number": {"bar": "missed, with an error in a change of 13% (15% among films), against a bar of 10% and 69% for predicting no change", "least_change_taken_as_resolved": "17%"}}}, "atoms_in_the_cell": {"Ga": 14, "O": 58, "Sn": 8, "Zn": 21}, "density_g_per_cm3": 5.664, "youngs_modulus_gpa": 100.415, "mean_coordination": 4.651, "mean_bond_length_angstrom": 1.977, "formation_energy_ev_per_atom": -1.754, "static_dielectric_constant": 11.847, "refractive_index": 2.034, "bulk_modulus_gpa": 92.541, "shear_modulus_gpa": 38.06, "electronic_dielectric_constant": 3.957, "hse06_gap_between_levels_at_gamma_ev": 2.503, "failures": [], "structure_from_the_learned_potential": {"cubic_cell_side_angstrom": 10.767, "positions_angstrom": {"Ga": [[4.786, 6.764, 4.937], [8.181, 9.027, 3.792], [0.711, 2.142, 3.824], [6.575, 7.129, 7.607], [4.458, 9.428, 6.907], [5.186, 9.665, 1.381], [9.209, 6.465, 1.636], [3.212, 8.7, 3.73], [2.511, 5.529, 3.723], [6.429, 3.407, 3.538], [5.472, 1.303, 0.002], [0.006, 7.233, 3.868], [1.045, 8.727, 1.404], [1.308, 0.402, 7.627]], "O": [[4.394, 5.81, 0.515], [7.469, 5.892, 1.182], [2.772, 6.207, 8.087], [6.777, 9.39, 4.824], [0.169, 2.654, 10.357], [6.602, 6.089, 9.129], [6.273, 6.782, 3.888], [5.592, 3.24, 10.566], [8.134, 6.921, 6.69], [4.168, 9.985, 2.854], [10.405, 0.987, 4.833], [7.783, 1.315, 5.782], [3.854, 8.353, 5.462], [8.301, 8.269, 2.087], [5.247, 3.56, 7.701], [5.323, 4.399, 2.517], [2.379, 1.428, 3.982], [4.025, 1.908, 1.172], [10.294, 9.515, 0.569], [3.742, 6.978, 3.145], [0.012, 7.702, 7.911], [3.789, 5.119, 5.024], [1.869, 10.576, 0.965], [6.031, 8.882, 7.717], [0.325, 4.381, 8.167], [1.407, 9.847, 6.38], [0.209, 7.157, 2.007], [9.829, 8.634, 4.737], [0.088, 1.797, 7.476], [8.432, 3.813, 10.239], [2.692, 3.184, 6.7], [1.471, 9.063, 3.286], [6.143, 1.112, 9.013], [8.968, 1.034, 0.228], [9.011, 9.937, 7.774], [8.782, 10.601, 2.973], [5.505, 2.219, 4.606], [5.796, 8.062, 0.936], [4.557, 0.434, 6.39], [9.981, 4.631, 1.683], [9.529, 6.981, 10.201], [2.443, 4.265, 10.428], [7.934, 9.172, 10.06], [8.054, 2.778, 2.745], [8.038, 3.524, 7.752], [6.478, 0.244, 1.265], [2.161, 8.101, 10.75], [0.748, 10.247, 9.187], [1.388, 6.52, 4.767], [5.333, 6.216, 6.633], [0.251, 3.732, 4.624], [7.511, 4.236, 4.809], [0.117, 2.124, 2.086], [2.427, 4.294, 2.396], [3.216, 9.052, 8.215], [9.207, 6.21, 3.687], [2.693, 1.171, 8.735], [4.487, 10.358, 10.57]], "Sn": [[8.333, 10.112, 1.104], [9.947, 8.89, 9.403], [2.681, 9.94, 9.932], [6.754, 4.065, 9.174], [5.679, 6.384, 1.997], [3.802, 4.862, 7.041], [3.986, 3.9, 1.004], [9.176, 2.864, 1.026]], "Zn": [[0.281, 0.812, 0.357], [4.531, 1.621, 7.999], [6.152, 0.361, 5.099], [7.342, 7.272, 10.511], [8.632, 1.367, 4.019], [9.377, 0.821, 6.687], [6.969, 3.029, 6.268], [3.654, 2.049, 5.26], [2.991, 0.749, 2.296], [0.699, 3.571, 6.458], [0.535, 10.083, 4.683], [10.387, 5.957, 8.826], [9.672, 3.084, 8.774], [2.956, 6.367, 10.074], [1.868, 7.96, 7.275], [9.38, 4.276, 3.76], [0.981, 3.984, 1.094], [1.705, 3.015, 9.118], [9.361, 8.37, 6.598], [7.113, 10.276, 8.589], [7.744, 6.158, 5.001]]}}, "structure_relaxed_by_dft": {"cubic_cell_side_angstrom": 10.741, "positions_angstrom": {"Ga": [[4.764, 6.728, 4.911], [8.133, 8.982, 3.785], [0.708, 2.16, 3.803], [6.558, 7.11, 7.592], [4.44, 9.399, 6.898], [5.176, 9.651, 1.395], [9.193, 6.446, 1.623], [3.191, 8.675, 3.737], [2.469, 5.495, 3.726], [6.402, 3.4, 3.525], [5.472, 1.31, 0.009], [0.015, 7.237, 3.869], [1.055, 8.703, 1.402], [1.313, 0.4, 7.602]], "O": [[4.381, 5.809, 0.505], [7.446, 5.855, 1.176], [2.777, 6.2, 8.049], [6.696, 9.338, 4.784], [0.199, 2.654, 10.338], [6.575, 6.071, 9.118], [6.268, 6.756, 3.875], [5.581, 3.245, 10.538], [8.139, 6.893, 6.706], [4.158, 9.966, 2.873], [10.365, 1.027, 4.842], [7.743, 1.29, 5.778], [3.82, 8.313, 5.472], [8.288, 8.236, 2.07], [5.247, 3.543, 7.678], [5.284, 4.394, 2.516], [2.361, 1.414, 3.989], [4.018, 1.912, 1.175], [10.273, 9.494, 0.583], [3.716, 6.949, 3.141], [0.029, 7.687, 7.898], [3.763, 5.069, 5.011], [1.882, 10.546, 0.97], [6.019, 8.864, 7.709], [0.328, 4.379, 8.139], [1.401, 9.825, 6.342], [0.235, 7.119, 2.005], [9.791, 8.635, 4.729], [0.094, 1.807, 7.464], [8.427, 3.803, 10.212], [2.678, 3.154, 6.724], [1.444, 9.036, 3.288], [6.157, 1.127, 8.993], [8.941, 1.027, 0.193], [8.997, 9.921, 7.761], [8.746, 10.567, 2.982], [5.478, 2.215, 4.602], [5.786, 8.047, 0.937], [4.531, 0.437, 6.378], [9.963, 4.614, 1.681], [9.516, 6.961, 10.188], [2.458, 4.266, 10.362], [7.919, 9.15, 10.036], [8.013, 2.763, 2.723], [8.031, 3.52, 7.719], [6.474, 0.258, 1.282], [2.161, 8.079, 10.713], [0.741, 10.24, 9.176], [1.393, 6.531, 4.803], [5.331, 6.18, 6.606], [0.29, 3.773, 4.595], [7.5, 4.216, 4.797], [0.078, 2.066, 2.085], [2.396, 4.27, 2.374], [3.193, 9.019, 8.196], [9.188, 6.206, 3.691], [2.706, 1.149, 8.726], [4.491, 10.339, 10.543]], "Sn": [[8.321, 10.09, 1.106], [9.932, 8.873, 9.386], [2.683, 9.923, 9.904], [6.756, 4.057, 9.152], [5.666, 6.367, 1.988], [3.795, 4.836, 7.025], [3.969, 3.9, 0.992], [9.158, 2.845, 1.023]], "Zn": [[0.293, 0.805, 0.344], [4.538, 1.618, 7.989], [6.116, 0.348, 5.083], [7.325, 7.26, 10.489], [8.595, 1.373, 4.012], [9.349, 0.827, 6.677], [6.931, 3.009, 6.257], [3.637, 2.028, 5.266], [2.989, 0.758, 2.302], [0.687, 3.573, 6.435], [0.514, 10.096, 4.654], [10.358, 5.948, 8.791], [9.657, 3.071, 8.748], [2.959, 6.37, 10.026], [1.876, 7.916, 7.193], [9.356, 4.272, 3.746], [0.979, 4.023, 1.028], [1.718, 3.005, 9.056], [9.36, 8.351, 6.587], [7.109, 10.26, 8.562], [7.731, 6.135, 5.012]]}}, "run_times": ["r²SCAN response to a field in our DFT code, 4 runs (101 atoms): 31 to 42 s each on one H100."]}